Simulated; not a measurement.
{"formula": "K2CeNb5O15", "space_group": "P4/mbm", "property": "effective masses", "method": {"name": "r²SCAN+U without spin–orbit coupling or phonons, as the bare bands' conductivity masses, averaged over each edge's carriers at 300 K", "program": "The DFT code and BoltzTraP2 26.3.1"}, "notes": ["A carrier's mass is the harmonic mean over directions.", "The distance to the next band is the least at one k-point, among the states within 0.1 eV of the edge.", "A density-of-states mass is that of one band with both spins which would hold as many carriers.", "The moments are held in their order, which a real crystal may have lost at 300 K. Another order, even of nearly the same energy, can halve or double a heavy mass.", "Values are capped at 50 mₑ. A heavier mass is only rough, and the interpolation's noise can make it far too light.", "These masses can depend strongly on the U, and with the same U two codes differed by a quarter in one of our tests. Real carriers in such a crystal may hop as small polarons, which are left out.", "Coordinates of k are in the reciprocal axes of the conventional cell.", "The remaining notes are on the crystal's structure and ground state.", "In our tests on UO₂, CeO₂ and CeF₃, the gap in r²SCAN+U was about 1 to 3 eV too narrow (against the measured gaps in Chen and Kaltsoyannis, J. Phys. Chem. C 126, 11426, 2022; Lukens et al., Chemical Science, 2023; and Itoh et al., Journal of Luminescence, 2009).", "r²SCAN+U can choose the wrong magnetic order, or give one to a crystal that really has none."], "caution": "Some of these results are doubtful; see the notes after them.", "structure": {"cell": {"a": 12.607, "c": 3.916}, "sites": [["K", "4g", 0.1708, 0.6708, 0], ["Ce", "2a", 0, 0, 0], ["Nb", "2c", 0, 0.5, 0.5], ["Nb", "8j", 0.0763, 0.214, 0.5], ["O", "2d", 0, 0.5, 0], ["O", "4h", 0.2836, 0.7836, 0.5], ["O", "8i", 0.0791, 0.1925, 0], ["O", "8j", 0.0016, 0.6574, 0.5], ["O", "8j", 0.0602, 0.867, 0.5]], "relaxed_in": "r²SCAN+U (U = 1 eV on Ce)", "starting_structure": "a calculated one from the Materials Project"}, "values": {"electron_mass_mₑ": 1.1, "electron_masses_by_direction_mₑ": {"in the ab plane": 2.9, "along c": 0.48}, "electron_density_of_states_mass_mₑ": 2.6, "effective_density_of_conduction_states_at_300_K_per_cm3": 1.1e+20, "conduction_bottom_at": "near k = (0.25, 0.25, 0)", "distance_to_the_next_conduction_band_of_its_spin_eV": 0.0, "distance_to_the_conduction_bottom_of_the_other_spin_eV": 0.01, "hole_mass_mₑ": 41, "hole_masses_by_direction_mₑ": {"in the ab plane": "over 50", "along c": 14}, "hole_density_of_states_mass_mₑ": 11, "effective_density_of_valence_states_at_300_K_per_cm3": 9.4e+20, "valence_top_at": "A", "distance_to_the_next_valence_band_of_its_spin_eV": 0.0, "distance_to_the_valence_top_of_the_other_spin_eV": 1.86}, "ground_state": {"method": "r²SCAN+U", "program": "dft", "energy_above_hull_meV_per_atom": 0, "magnetic_order": "ferromagnetic", "kind_of_order_is_decided_in_this_method": false}, "notes_on_the_results": {"notes": ["Holes, whose edge lies at A: 680 mₑ in the ab plane and 14.2 along c, with a harmonic mean of 40.9. Their density-of-states mass, that of one band with both spins which would hold as many carriers as all their valleys do, is 11.2 mₑ. Two bands of one spin meet at the edge, to within 5 meV. The other spin's edge lies about 1.86 eV lower.", "HSE06 puts the valence top at Z, so the holes' masses may differ from these.", "The gap of these bands, 0.58 eV, is well under HSE06's, 1.97, so their edges may be other states than the real ones, or have other shapes.", "The conduction band may be cerium's 4f, which r²SCAN misplaces.", "The remaining notes are on the crystal's structure and ground state.", "The magnetic order is undecided, since the lowest states are too close to rank with confidence.", "The gap depends on the order: in r²SCAN+U and on the same k-points, another state, with opposed spins and no net moment, has a gap that is 0.05 eV wider."], "on_the_method": {"known_error": "We have no test on magnets or on bands as narrow as its holes', whose masses depend strongly on the functional and the U, and whose real carriers often hop as small polarons."}}, "run_times": {"this_property": ["r²SCAN+U single point with band energies, 7 runs (46 atoms, 96 k-points, spin-polarised): from 3.0 min (bands at 121 k-points) to 12 min (bands at 320 k-points) on 16 vCPUs, summing to 48 min.", "BoltzTraP2, band interpolation and Boltzmann transport (46 atoms, 14 bands, 215 irreducible k-points): 7 s on 4 vCPUs (Intel Xeon).", "Together these used 13 vCPU-hours."]}}